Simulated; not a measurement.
{"formula": "Cs3Ac3PaS8", "space_group": "R-3m", "property": "band gap", "method": {"name": "HSE06, without phonons or spin–orbit coupling", "program": "dft", "known_error": "We have no test on such magnets, and in our tests on four magnetic dioxides of actinides HSE06 missed the measured gap by 0.3 eV on average."}, "notes": ["Spin–orbit coupling, which is left out, splits a partly filled f shell, and may change this gap markedly.", "The remaining notes are on the crystal's structure and ground state.", "Few compounds of Pa have been made, so a missing competing phase is likelier than usual.", "A partly filled 5f shell has several states in r²SCAN, and a calculation can end in one that is up to 0.1 eV per atom above the lowest, with another gap and another ranking of the magnetic orders.", "r²SCAN puts the filled 5f levels of protactinium too high and the empty ones too low, so the real gap may be much wider than r²SCAN's.", "r²SCAN+rVV10 can choose the wrong magnetic order, or give one to a crystal that really has none."], "caution": "The crystal's structure or ground state is in some doubt; see the notes after the results.", "values": {"band_gap_eV": 1.96, "gap_type": "direct", "valence_top_at": "Γ", "conduction_bottom_at": "Γ", "least_direct_gap_eV": 1.96, "band_gap_with_spin_orbit_eV": null}, "structure": {"cell": {"a": 8.734, "c": 24.405}, "sites": [["Cs", "9d", 0.5, 0, 0.5], ["Ac", "9e", 0.5, 0, 0], ["Pa", "3a", 0, 0, 0], ["S", "6c", 0, 0, 0.2687], ["S", "18h", 0.1547, 0.8453, 0.0607]], "relaxed_in": "r²SCAN+rVV10", "starting_structure": "a calculated one from the Alexandria database"}, "ground_state": {"method": "r²SCAN+rVV10", "program": "dft", "energy_above_hull_meV_per_atom": 35, "band_gap_eV": 0.64, "band_gap_with_spin_orbit_eV": 0.51, "magnetic_order": "ferromagnetic", "kind_of_order_is_decided_in_this_method": false}, "notes_on_the_results": {"notes": ["Both edges belong to the majority spin.", "HSE06 with spin–orbit coupling isn't set up here for magnets. The change that the coupling makes in r²SCAN+rVV10 would leave a gap of 1.83 eV, but what it does to this partly filled shell there needn't hold in HSE06.", "The remaining notes are on the crystal's structure and ground state.", "The ground state's moments on protactinium are the spins alone, without the orbital moments that spin–orbit coupling brings. The real moments on protactinium, and their order, may be quite different, or they may vanish.", "The magnetic order is undecided, since the lowest states are too close to rank with confidence. The spins lie 8.7 Å or more apart and hardly couple, so they would be paramagnetic at all but the lowest temperatures."]}, "run_times": {"this_property": ["HSE06 single point, 2 runs (15 atoms, 2×2×2 k-mesh, spin-polarised): 71 s to 2.0 min each on 16 vCPUs.", "PBEsol+U single point, 2 runs (15 atoms, 9 k-points, spin-polarised): 14 to 31 s each on 4 vCPUs (Intel Xeon).", "PBEsol+U search for the lowest filling of the orbitals (15 atoms, 9 k-points, spin-polarised, light settings): 31 s on 4 vCPUs (Intel Xeon).", "Together these used 56 vCPU-minutes."]}}